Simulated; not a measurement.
{"material": "amorphous SiO₂/largely crystalline HfO₂ with an oxide layer of 50% B and 50% Lu", "family": "dipole layers between amorphous silica and largely crystalline hafnia", "design": {"dopant": "B", "codopant": "Lu", "share": 50}, "added_cations_1e14_per_cm2": {"B": 3.63, "Lu": 3.63}, "method": "Learned potentials made this structure. NEP89 quenched the two films, and PET-MAD relaxed them, and then, with every mass set to 25 u, melted the middle of the stack at 5000 K, held it at 3200 K for 4.5 ps, cooled it to 1400 K in 9 ps and then to 100 K, and relaxed it. r²SCAN at 500 eV (PAW, Γ point, dipole correction) then relaxed it for up to 12 steps, towards 0.12 eV/Å. Atoms tagged 0 stayed where the potentials put them, and those tagged 2 moved as one body. The undoped stacks' and crystalline oxides' values were calculated beforehand in the DFT code, with the same PAW files. A threshold shift is the vacuum step of a blank, which is the same stack with a layer of HfO₂, less this stack's.", "check_against_measurements": "This method missed its check: for six elements, differences between mean shifts were 0.32 V off, where 0.25 was allowed and predicting no change gives 0.44. That supports a large change's direction, and not its size. The other quantities are unchecked. No measured shift was compared for B. No measured shift was compared for Lu.", "limits": "There is no silicon channel, gate metal or fixed charge, and the layer was put at the interface by hand. The potentials have no explicit long-range electrostatics. PET-MAD's energies favour large dipoles more than r²SCAN's do, so it probably exaggerates differences between layers. The slab's free faces can set its gap. The melt's height is fixed by an assumed volume for each oxide, which the added thickness mostly repeats.", "note": "This is one small glass. Its step scatters from glass to glass by 0.6 to 1.2 V, depending on the layer, so only the mean of many is a prediction. A state's shares are as the DFT code divides it among the atoms, and another division would give other shares.", "zero_of_the_shifts": "The blank only adds HfO₂ to HfO₂, which should shift nothing, yet its vacuum step lies 0.26 ± 0.05 V from that of the stack with no layer, for an unknown cause. So the zero of these shifts is unsure by about that much, and those from the blank were mostly more negative than the measured ones. This layer's mean shift is negative from the blank and positive from the stack with no layer, so the calculation doesn't show which way it moves a threshold.", "threshold_shift_of_all_cells_V": {"mean": -0.141, "standard_error": 0.079, "cells": 125, "mean_from_the_stack_with_no_layer": 0.133}, "r2SCAN": {"vacuum_step_hafnia_less_silica_eV": -1.692, "slab_gap_eV": 4.225, "highest_filled_state_shares": {"O": 0.96, "Si": 0.0, "Hf": 0.04, "B": 0.0, "Lu": 0.0}, "lowest_empty_state_shares": {"O": 0.39, "Si": 0.01, "Hf": 0.59, "B": 0.0, "Lu": 0.01}, "threshold_shift_V": 0.59, "largest_force_left_eV_per_angstrom": 0.057, "dopants": {"B": {"effective_coordination_number": 2.93, "oxygen_bond_angstrom": 1.371, "share_of_its_oxygens_on_Si": 0.25, "share_of_its_oxygens_on_Hf": 0.83}, "Lu": {"effective_coordination_number": 4.54, "oxygen_bond_angstrom": 2.155, "share_of_its_oxygens_on_Si": 0.59, "share_of_its_oxygens_on_Hf": 0.47}}, "Si_O_Si_bridges": 40, "oxygens_on_one_Si": 16, "O_O_bonds": 0}, "structure_from_the_learned_potentials": {"cell_angstrom": [10.5, 10.5, 29.0], "elements": "O Si O Si O O Si Si O Si O Si O O O O Si O O O O Si Si O O O Si O O O O O Si O O O O Si O O O O Si O O Si Si Si O O O Si O O Si O O O O O O Si Si O O O O O Si Si Si Si O O O O O Hf O Hf O Hf O O O O Hf O O O Hf O O O Hf Hf O O O O O Hf O O O Hf O O O O O Hf Hf Hf Hf Hf Hf O O Hf O O O O Hf Hf O Hf O O Hf O Hf O O O O Hf Hf Hf O O O O O O O O B B Lu O Lu O O O O Lu O O O Lu B B", "tags": "11000111100000111010100001100110101010001001010000001100100111111111110012121112111122121221121111122122122212211212212221221212222211112212121111111111111111111111", "positions_angstrom": [[4.151, 9.269, 13.822], [5.233, 2.931, 15.554], [5.775, 4.204, 5.637], [0.482, 7.724, 6.28], [7.397, 4.171, 7.647], [2.796, 3.625, 10.042], [7.268, 0.031, 11.466], [3.273, 9.197, 15.172], [6.429, 4.006, 16.098], [7.151, 4.893, 6.2], [1.87, 5.605, 8.516], [2.647, 4.184, 8.526], [4.549, 8.046, 6.538], [10.038, 4.964, 7.512], [3.904, 9.499, 16.726], [8.766, 3.629, 11.144], [5.792, 7.143, 9.991], [0.224, 9.252, 5.736], [7.343, 7.773, 9.948], [6.677, 8.81, 7.651], [6.13, 9.762, 12.301], [1.114, 0.074, 6.188], [10.056, 5.0, 5.88], [2.691, 8.866, 8.441], [0.391, 0.531, 7.557], [1.015, 3.66, 12.016], [2.635, 3.556, 11.636], [0.072, 7.45, 7.856], [1.223, 1.496, 5.407], [10.474, 6.314, 10.13], [0.134, 9.032, 10.339], [8.544, 4.627, 5.376], [3.127, 8.747, 10.004], [0.797, 4.043, 5.4], [2.997, 2.143, 12.371], [3.434, 2.932, 5.692], [6.973, 10.344, 9.881], [5.918, 7.465, 7.169], [4.088, 4.281, 7.79], [10.306, 6.548, 5.398], [8.746, 10.03, 11.849], [8.363, 1.619, 7.742], [0.286, 5.98, 8.536], [7.043, 1.582, 11.927], [2.669, 10.062, 6.242], [7.251, 3.027, 11.189], [9.507, 0.617, 8.364], [7.537, 9.067, 8.997], [5.611, 6.534, 8.461], [2.092, 7.518, 6.228], [8.942, 9.605, 8.469], [4.738, 3.371, 6.594], [4.944, 3.21, 14.0], [9.868, 1.003, 9.93], [7.131, 2.637, 8.131], [1.788, 3.089, 7.654], [9.653, 5.106, 13.114], [5.706, 2.26, 7.364], [6.842, 6.506, 6.232], [6.243, 4.009, 11.946], [3.151, 10.138, 10.799], [10.185, 10.384, 11.105], [5.11, 4.501, 12.985], [6.805, 2.744, 9.688], [9.214, 4.512, 15.388], [5.63, 6.493, 11.432], [2.678, 7.708, 15.363], [4.693, 8.335, 9.996], [0.564, 7.619, 11.006], [9.854, 3.701, 12.339], [1.808, 2.898, 6.016], [3.081, 8.616, 6.876], [0.343, 1.958, 15.693], [1.997, 8.918, 23.62], [8.408, 7.304, 16.29], [5.497, 8.916, 23.616], [4.373, 8.184, 19.038], [0.243, 6.441, 19.52], [0.174, 5.507, 17.708], [3.748, 2.518, 23.182], [2.028, 5.456, 19.976], [3.73, 6.236, 19.285], [7.328, 7.981, 18.836], [7.832, 4.785, 17.792], [3.75, 3.988, 21.791], [7.249, 3.987, 21.8], [1.432, 6.596, 16.444], [2.006, 6.475, 23.564], [0.116, 6.321, 14.853], [0.246, 3.991, 21.804], [7.246, 2.514, 23.187], [1.955, 7.53, 18.351], [3.21, 5.446, 17.39], [8.996, 6.474, 23.572], [6.835, 6.212, 15.666], [10.336, 3.562, 16.882], [5.414, 5.314, 19.909], [5.745, 7.869, 15.482], [8.634, 0.377, 19.962], [2.001, 3.667, 23.612], [7.251, 1.262, 21.6], [2.73, 9.342, 18.544], [3.755, 6.516, 21.606], [0.239, 1.265, 21.605], [3.617, 4.664, 12.319], [5.5, 5.105, 22.088], [0.244, 9.236, 21.806], [7.25, 6.514, 21.609], [8.292, 2.656, 16.94], [3.746, 9.236, 21.799], [8.995, 3.665, 23.62], [8.866, 8.698, 17.661], [9.505, 8.021, 14.251], [3.748, 7.767, 23.193], [0.478, 10.463, 16.04], [0.247, 7.77, 23.2], [8.997, 5.106, 22.096], [1.831, 10.315, 20.012], [5.498, 1.222, 23.552], [7.247, 7.766, 23.196], [3.746, 1.261, 21.6], [0.207, 2.62, 18.615], [7.249, 9.234, 21.802], [5.498, 6.472, 23.566], [0.125, 0.82, 19.261], [0.245, 2.518, 23.19], [5.879, 6.435, 17.517], [5.498, 10.35, 22.083], [0.249, 6.517, 21.614], [8.995, 8.917, 23.624], [1.995, 10.353, 22.089], [5.494, 3.664, 23.613], [5.706, 8.487, 17.413], [10.038, 8.243, 19.18], [9.019, 5.5, 19.983], [1.56, 0.233, 17.687], [1.995, 1.226, 23.557], [8.995, 10.354, 22.09], [7.188, 6.063, 19.281], [2.0, 5.107, 22.09], [6.112, 0.2, 19.873], [8.993, 1.223, 23.563], [7.749, 7.28, 13.85], [9.682, 2.452, 13.296], [2.2, 7.634, 10.805], [7.155, 9.787, 17.044], [2.144, 10.384, 14.861], [0.019, 7.73, 12.54], [7.506, 3.764, 16.995], [7.283, 0.636, 20.27], [1.13, 1.765, 13.548], [0.709, 0.312, 12.233], [5.761, 7.775, 13.16], [5.836, 1.477, 15.701], [9.538, 0.176, 17.528], [9.283, 9.988, 14.847], [0.23, 8.395, 16.346], [7.825, 0.841, 15.875], [3.891, 3.331, 16.406], [5.559, 5.685, 14.003], [1.728, 4.362, 16.006], [4.186, 0.325, 12.348], [2.977, 4.327, 16.606], [9.83, 5.25, 14.454]]}, "structure_after_r2SCAN": {"cell_angstrom": [10.5, 10.5, 29.0], "elements": "O Si O Si O O Si Si O Si O Si O O O O Si O O O O Si Si O O O Si O O O O O Si O O O O Si O O O O Si O O Si Si Si O O O Si O O Si O O O O O O Si Si O O O O O Si Si Si Si O O O O O Hf O Hf O Hf O O O O Hf O O O Hf O O O Hf Hf O O O O O Hf O O O Hf O O O O O Hf Hf Hf Hf Hf Hf O O Hf O O O O Hf Hf O Hf O O Hf O Hf O O O O Hf Hf Hf O O O O O O O O B B Lu O Lu O O O O Lu O O O Lu B B", "tags": "11000111100000111010100001100110101010001001010000001100100111111111110012121112111122121221121111122122122212211212212221221212222211112212121111111111111111111111", "positions_angstrom": [[4.217, 9.057, 13.805], [5.235, 2.601, 15.423], [5.775, 4.204, 5.637], [0.482, 7.724, 6.28], [7.397, 4.171, 7.647], [2.808, 3.586, 10.021], [7.258, -0.03, 11.462], [3.32, 8.932, 15.131], [6.388, 3.684, 15.998], [7.151, 4.893, 6.2], [1.87, 5.605, 8.516], [2.647, 4.184, 8.526], [4.549, 8.046, 6.538], [10.038, 4.964, 7.512], [3.938, 9.225, 16.684], [8.762, 3.514, 11.021], [5.807, 7.126, 9.983], [0.224, 9.252, 5.736], [7.352, 7.768, 9.941], [6.677, 8.81, 7.651], [6.164, 9.665, 12.322], [1.114, 0.074, 6.188], [10.056, 5.0, 5.88], [2.691, 8.866, 8.441], [0.391, 0.531, 7.557], [1.004, 3.614, 11.959], [2.621, 3.467, 11.602], [0.072, 7.45, 7.856], [1.223, 1.496, 5.407], [10.457, 6.254, 10.125], [0.114, 8.952, 10.336], [8.544, 4.627, 5.376], [3.133, 8.708, 10.002], [0.797, 4.043, 5.4], [2.958, 2.041, 12.309], [3.434, 2.932, 5.692], [6.948, 10.328, 9.878], [5.918, 7.465, 7.169], [4.088, 4.281, 7.79], [10.306, 6.548, 5.398], [8.742, 9.984, 11.817], [8.363, 1.619, 7.742], [0.286, 5.98, 8.536], [7.022, 1.521, 11.916], [2.669, 10.062, 6.242], [7.238, 2.95, 11.153], [9.507, 0.617, 8.364], [7.537, 9.067, 8.997], [5.611, 6.534, 8.461], [2.092, 7.518, 6.228], [8.942, 9.605, 8.469], [4.738, 3.371, 6.594], [4.962, 2.965, 13.883], [9.899, 0.961, 9.936], [7.131, 2.637, 8.131], [1.788, 3.089, 7.654], [9.535, 4.942, 13.04], [5.706, 2.26, 7.364], [6.842, 6.506, 6.232], [6.27, 3.955, 11.926], [3.155, 10.076, 10.839], [10.185, 10.312, 11.091], [5.099, 4.328, 12.962], [6.736, 2.692, 9.67], [9.189, 4.202, 15.288], [5.651, 6.421, 11.394], [2.731, 7.433, 15.301], [4.699, 8.306, 10.007], [0.577, 7.545, 10.989], [9.84, 3.588, 12.219], [1.808, 2.898, 6.016], [3.081, 8.616, 6.876], [0.266, 1.635, 15.584], [1.998, 8.483, 23.476], [8.437, 6.986, 16.24], [5.499, 8.481, 23.472], [4.343, 7.834, 18.982], [0.268, 6.027, 19.378], [0.208, 5.149, 17.557], [3.75, 2.083, 23.038], [2.057, 5.055, 19.828], [3.756, 5.855, 19.125], [7.362, 7.625, 18.768], [7.828, 4.544, 17.589], [3.752, 3.553, 21.647], [7.251, 3.552, 21.656], [1.482, 6.254, 16.305], [2.007, 6.04, 23.421], [0.145, 5.99, 14.771], [0.248, 3.556, 21.66], [7.248, 2.079, 23.043], [1.971, 7.134, 18.224], [3.215, 5.045, 17.228], [8.998, 6.039, 23.428], [6.827, 5.936, 15.635], [10.298, 3.242, 16.784], [5.424, 4.916, 19.781], [5.786, 7.63, 15.485], [8.633, -0.06, 19.818], [2.002, 3.232, 23.468], [7.253, 0.826, 21.457], [2.711, 8.965, 18.425], [3.757, 6.081, 21.462], [0.241, 0.83, 21.462], [3.611, 4.544, 12.324], [5.502, 4.67, 21.944], [0.246, 8.801, 21.662], [7.252, 6.079, 21.466], [8.258, 2.354, 16.867], [3.747, 8.801, 21.656], [8.997, 3.23, 23.476], [8.89, 8.377, 17.595], [9.519, 7.721, 14.226], [3.75, 7.332, 23.049], [0.49, 10.149, 15.911], [0.248, 7.334, 23.056], [8.999, 4.671, 21.952], [1.821, 9.912, 19.89], [5.5, 0.787, 23.408], [7.249, 7.331, 23.052], [3.748, 0.826, 21.456], [0.199, 2.276, 18.499], [7.251, 8.798, 21.658], [5.5, 6.037, 23.422], [0.144, 0.473, 19.13], [0.247, 2.083, 23.046], [5.824, 6.141, 17.477], [5.5, 9.915, 21.939], [0.251, 6.082, 21.47], [8.997, 8.482, 23.48], [1.997, 9.918, 21.945], [5.496, 3.229, 23.469], [5.726, 8.214, 17.411], [10.086, 7.841, 19.06], [9.027, 5.088, 19.836], [1.551, -0.121, 17.582], [1.997, 0.791, 23.413], [8.997, 9.919, 21.946], [7.193, 5.708, 19.183], [2.002, 4.672, 21.946], [6.117, -0.243, 19.719], [8.995, 0.788, 23.419], [7.754, 7.013, 13.827], [9.679, 2.323, 13.159], [2.206, 7.576, 10.771], [7.184, 9.49, 17.002], [2.195, 10.112, 14.821], [0.059, 7.584, 12.529], [7.486, 3.47, 16.859], [7.286, 0.199, 20.123], [1.107, 1.677, 13.503], [0.718, 0.175, 12.241], [5.814, 7.62, 13.148], [5.846, 1.146, 15.511], [9.562, -0.152, 17.425], [9.262, 9.674, 14.774], [0.256, 8.084, 16.214], [7.845, 0.516, 15.799], [3.868, 2.914, 16.262], [5.52, 5.49, 14.003], [1.727, 3.972, 15.829], [4.202, 0.218, 12.406], [2.966, 3.931, 16.446], [9.791, 4.976, 14.375]]}, "run_times": ["melt and quench of 2 cells with the learned potential PET-MAD, 64 runs (164 atoms): 3,859 to 5,714 s each on 4 vCPUs (AMD EPYC, Intel Xeon).", "r²SCAN relaxation, 127 runs (164 atoms): 118 to 786 s each on 16 vCPUs (AMD EPYC, Intel Xeon).", "HSE06 single point, 4 runs (164 atoms): 453 to 815 s each on 16 vCPUs (AMD EPYC, Intel Xeon)."]}